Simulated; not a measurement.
{"material": "monolayer TiS₃ on Mo(110)", "family": "contacts to monolayer semiconductors", "design": {"channel": "TiS3", "contact": "Mo", "face": null}, "system": "monolayer TiS₃ on Mo(110)", "channel": "TiS₃", "contact": "Mo", "contact_structure": "bcc", "contact_face": "(110)", "method": "One unstrained sheet on a slab of the contact, relaxed in r²SCAN+rVV10 by our DFT code, with 0.1 eV of Gaussian smearing, from a structure that the learned potential PET-MAD had chosen and relaxed. The free sheet's HSE06 band edges, with spin–orbit shifts from r²SCAN in VASP, are placed by the electrostatic potential at the sheet's innermost atoms. The values are the cells' weighted mean.", "check_against_measurements": {"summary": "Against published spectra of 18 monolayers on clean conductors (such as those of Bruix et al.), hole barriers were 0.20 eV off (root mean square, and 0.64 at worst), and the change from one channel to another 0.13 eV off, while three monolayer transistors' electron barriers (Xing et al. and Liu et al.) were 0.16 to 0.63 eV under the calculated ones. The change from one contact to another is much less sure: in those spectra it was 0.23 eV off, no better than predicting no change (0.20), and in devices, mostly of thicker flakes that were calculated as one sheet, it was 0.34 eV off against 0.42, a gain that rests on one laboratory's series, with only 5 of 14 large calculated changes measured at half their size or more. One more measured contact gave no result, as its relaxation didn't settle. A later comparison, with one spectrum each of MoSSe, WSSe, PtTe₂, phosphorene, arsenene and PbI₂ (such as that of Sakano et al.), was worse: their hole barriers were 0.38 eV off (0.73 for phosphorene), and a change of channel 0.41 eV, against 0.73 for predicting none. Beyond those, only the dichalcogenides of Mo and W, PtSe₂, InSe and GaSe were compared. The other properties, the metallic compounds and most of the other contacts weren't.", "properties": {"electron barrier": {"bar": "missed, with an error of 0.23 eV in a change of contact in spectra, against 0.20 for predicting no change, though it met the bar in devices and, over all the spectra, for a change of channel", "least_change_taken_as_resolved": "0.45 eV"}, "hole barrier": {"bar": "missed, with an error of 0.23 eV in a change of contact in spectra, against 0.20 for predicting no change, though it met the bar in devices and, over all the spectra, for a change of channel", "least_change_taken_as_resolved": "0.45 eV"}}, "failed": {"a barrier's change between two contacts, against spectra": "an error in a change of 0.23 eV, against a bar of 0.40 and 0.20 for predicting no change, though it beat that against devices"}}, "limits": "This is an ideal, clean and static contact to an undoped sheet, unlike a metal that is evaporated straight onto one. The free sheet's edges are moved rigidly, which leaves out the contact's screening of the gap and the mixing of their states. Barriers read from transistors can be far lower. Only pure Fe, Co and Ni have spin, and no charge density wave is looked for, though a contact's free top layer can relax into one. The sheet can shift one thin slab's work function by up to about 0.3 eV.", "caution": "Some of these results are doubtful; see the notes after them.", "definitions": "The electron barrier is the sheet's conduction edge less the Fermi level, and the hole barrier the Fermi level less its valence edge. The spacing is between the two facing planes of atoms. The work of separation parts the two without letting either relax.", "free_sheet": {"structure": "ZrSe₃ type", "lattice_A": [3.401, 5.006], "ionisation_energy_eV": 5.817, "electron_affinity_eV": 4.702}, "values": {"electron_barrier_eV": -0.074, "hole_barrier_eV": 1.189, "work_function_of_slab_underside_eV": 4.723, "vacuum_level_change_on_adding_sheet_eV": 0.103, "rigid_work_of_separation_J_per_m2": 5.874, "spacing_between_outer_planes_A": 1.789}, "cells": [{"contact_thickness": "4 planes", "contact_strains": [0.0127, -0.0377], "area_A2": 68.1, "weight": 0.5, "values": {"electron_barrier_eV": -0.073, "hole_barrier_eV": 1.188, "work_function_of_slab_underside_eV": 4.697, "vacuum_level_change_on_adding_sheet_eV": 0.129, "rigid_work_of_separation_J_per_m2": 5.835, "spacing_between_outer_planes_A": 1.791}, "largest_force_eV_per_A": 0.029, "structure_from_learned_potential": {"cell_A": [[3.401, 5.006, 0.0], [-10.203, 5.006, 0.0], [0.0, 0.0, 28.484]], "symbols": ["Ti", "Ti", "S", "S", "S", "S", "S", "S", "Ti", "Ti", "S", "S", "S", "S", "S", "S", "Ti", "Ti", "S", "S", "S", "S", "S", "S", "Ti", "Ti", "S", "S", "S", "S", "S", "S", "Mo", "Mo", "Mo", "Mo", "Mo", "Mo", "Mo", "Mo", "Mo", "Mo", "Mo", "Mo", "Mo", "Mo", "Mo", "Mo", "Mo", "Mo", "Mo", "Mo", "Mo", "Mo", "Mo", "Mo", "Mo", "Mo", "Mo", "Mo", "Mo", "Mo", "Mo", "Mo", "Mo", "Mo", "Mo", "Mo", "Mo", "Mo", "Mo", "Mo"], "positions_A": [[-7.728, 10.043, 19.968], [-5.75, 12.593, 17.301], [-7.333, 11.616, 15.811], [-6.053, 11.092, 21.447], [-9.214, 13.579, 15.344], [-6.089, 14.039, 21.433], [-7.605, 12.529, 19.012], [-6.016, 10.043, 18.189], [-4.342, 10.048, 19.975], [-2.49, 12.525, 17.304], [-3.991, 11.569, 15.606], [-2.654, 11.046, 21.45], [-5.195, 14.055, 15.346], [-2.669, 14.061, 21.484], [-4.186, 12.527, 19.072], [-2.662, 9.989, 18.142], [-0.966, 5.033, 19.928], [0.965, 7.298, 17.348], [-0.647, 6.019, 15.57], [0.73, 6.063, 21.41], [-2.175, 8.715, 15.34], [0.732, 9.003, 21.401], [-0.874, 7.47, 18.951], [0.789, 4.954, 18.17], [-0.97, 10.026, 19.928], [0.732, 12.365, 17.39], [-0.791, 11.462, 15.583], [0.722, 11.043, 21.417], [-2.114, 14.097, 15.484], [0.75, 14.015, 21.455], [-0.894, 12.521, 19.074], [0.739, 9.966, 18.116], [-7.399, 4.895, 13.84], [-3.877, 2.583, 13.763], [-4.738, 5.066, 13.552], [-5.777, 7.418, 13.837], [-0.126, 0.023, 13.883], [-1.051, 2.525, 13.626], [-2.04, 5.097, 13.643], [-3.114, 7.451, 13.563], [1.706, 2.466, 13.607], [0.553, 5.088, 13.59], [-4.932, 8.76, 11.414], [-1.19, 6.258, 11.414], [-5.612, 3.754, 11.414], [-6.632, 6.258, 11.414], [-7.652, 8.76, 11.414], [-1.871, 1.252, 11.414], [-2.891, 3.754, 11.414], [-3.911, 6.258, 11.414], [-9.353, 6.258, 11.414], [-0.17, 3.754, 11.414], [-5.782, 7.509, 9.16], [-2.041, 5.006, 9.16], [-3.061, 7.509, 9.16], [-7.482, 5.006, 9.16], [-8.503, 7.509, 9.16], [0.68, 5.006, 9.16], [-3.741, 2.503, 9.16], [-4.762, 5.006, 9.16], [-10.203, 5.006, 9.16], [-1.02, 2.503, 9.16], [-6.632, 6.258, 7.0], [-2.891, 3.754, 7.0], [-3.911, 6.258, 7.0], [-4.932, 8.76, 7.0], [-9.353, 6.258, 7.0], [-0.17, 3.754, 7.0], [-1.19, 6.258, 7.0], [-5.612, 3.754, 7.0], [-7.652, 8.76, 7.0], [-1.871, 1.252, 7.0]]}, "structure_after_dft": {"cell_A": [[3.401, 5.006, 0.0], [-10.203, 5.006, 0.0], [0.0, 0.0, 28.484]], "symbols": ["Ti", "Ti", "S", "S", "S", "S", "S", "S", "Ti", "Ti", "S", "S", "S", "S", "S", "S", "Ti", "Ti", "S", "S", "S", "S", "S", "S", "Ti", "Ti", "S", "S", "S", "S", "S", "S", "Mo", "Mo", "Mo", "Mo", "Mo", "Mo", "Mo", "Mo", "Mo", "Mo", "Mo", "Mo", "Mo", "Mo", "Mo", "Mo", "Mo", "Mo", "Mo", "Mo", "Mo", "Mo", "Mo", "Mo", "Mo", "Mo", "Mo", "Mo", "Mo", "Mo", "Mo", "Mo", "Mo", "Mo", "Mo", "Mo", "Mo", "Mo", "Mo", "Mo"], "positions_A": [[-6.762, 10.051, 19.965], [-5.08, 12.591, 17.249], [-6.786, 11.73, 15.682], [-5.07, 11.017, 21.462], [-9.166, 13.426, 15.463], [-5.06, 14.072, 21.488], [-6.67, 12.597, 19.144], [-5.11, 10.032, 18.157], [-3.393, 10.006, 19.893], [-1.908, 12.454, 17.269], [-3.61, 11.542, 15.646], [-1.712, 11.032, 21.395], [-4.992, 14.174, 15.332], [-1.651, 13.986, 21.417], [-3.427, 12.511, 19.058], [-1.69, 9.976, 18.089], [0.02, 5.073, 19.979], [1.956, 7.381, 17.479], [-0.598, 5.957, 15.549], [1.715, 6.095, 21.46], [-2.204, 8.718, 15.314], [1.714, 9.055, 21.452], [0.056, 7.54, 19.015], [1.719, 5.037, 18.174], [0.003, 10.033, 19.902], [1.776, 12.41, 17.374], [-0.459, 11.278, 15.357], [1.667, 11.09, 21.417], [-2.003, 14.048, 15.443], [1.726, 14.002, 21.391], [-0.035, 12.485, 18.91], [1.729, 9.998, 18.159], [-7.352, 4.931, 13.837], [-3.803, 2.554, 13.778], [-4.732, 5.006, 13.456], [-5.668, 7.432, 13.757], [0.0, 0.014, 13.81], [-1.031, 2.521, 13.596], [-2.081, 5.096, 13.858], [-3.048, 7.495, 13.462], [1.746, 2.464, 13.714], [0.61, 5.046, 13.556], [-4.932, 8.76, 11.406], [-1.19, 6.258, 11.406], [-5.612, 3.754, 11.406], [-6.632, 6.258, 11.406], [-7.652, 8.76, 11.406], [-1.871, 1.252, 11.406], [-2.891, 3.754, 11.406], [-3.911, 6.258, 11.406], [-9.353, 6.258, 11.406], [-0.17, 3.754, 11.406], [-5.782, 7.509, 9.168], [-2.041, 5.006, 9.168], [-3.061, 7.509, 9.168], [-7.482, 5.006, 9.168], [-8.503, 7.509, 9.168], [0.68, 5.006, 9.168], [-3.741, 2.503, 9.168], [-4.762, 5.006, 9.168], [-10.203, 5.006, 9.168], [-1.02, 2.503, 9.168], [-6.632, 6.258, 7.021], [-2.891, 3.754, 7.021], [-3.911, 6.258, 7.021], [-4.932, 8.76, 7.021], [-9.353, 6.258, 7.021], [-0.17, 3.754, 7.021], [-1.19, 6.258, 7.021], [-5.612, 3.754, 7.021], [-7.652, 8.76, 7.021], [-1.871, 1.252, 7.021]]}}, {"contact_thickness": "5 planes", "contact_strains": [0.0127, -0.0377], "area_A2": 68.1, "weight": 0.5, "values": {"electron_barrier_eV": -0.075, "hole_barrier_eV": 1.19, "work_function_of_slab_underside_eV": 4.749, "vacuum_level_change_on_adding_sheet_eV": 0.077, "rigid_work_of_separation_J_per_m2": 5.912, "spacing_between_outer_planes_A": 1.787}, "largest_force_eV_per_A": 0.048, "structure_from_learned_potential": {"cell_A": [[3.401, 5.006, 0.0], [-10.203, 5.006, 0.0], [0.0, 0.0, 30.736]], "symbols": ["Ti", "Ti", "S", "S", "S", "S", "S", "S", "Ti", "Ti", "S", "S", "S", "S", "S", "S", "Ti", "Ti", "S", "S", "S", "S", "S", "S", "Ti", "Ti", "S", "S", "S", "S", "S", "S", "Mo", "Mo", "Mo", "Mo", "Mo", "Mo", "Mo", "Mo", "Mo", "Mo", "Mo", "Mo", "Mo", "Mo", "Mo", "Mo", "Mo", "Mo", "Mo", "Mo", "Mo", "Mo", "Mo", "Mo", "Mo", "Mo", "Mo", "Mo", "Mo", "Mo", "Mo", "Mo", "Mo", "Mo", "Mo", "Mo", "Mo", "Mo", "Mo", "Mo", "Mo", "Mo", "Mo", "Mo", "Mo", "Mo", "Mo", "Mo", "Mo", "Mo"], "positions_A": [[-7.802, 10.051, 22.229], [-5.888, 12.588, 19.607], [-7.274, 11.559, 17.999], [-6.115, 11.091, 23.701], [-9.077, 13.589, 17.607], [-6.14, 14.022, 23.689], [-7.734, 12.548, 21.266], [-6.092, 10.051, 20.448], [-4.409, 10.045, 22.242], [-2.579, 12.517, 19.588], [-3.918, 11.51, 17.815], [-2.726, 11.057, 23.718], [-5.182, 13.998, 17.621], [-2.728, 14.057, 23.736], [-4.277, 12.541, 21.327], [-2.718, 10.003, 20.415], [-1.027, 5.043, 22.214], [0.794, 7.339, 19.613], [-0.565, 5.978, 17.784], [0.69, 6.05, 23.699], [-1.952, 8.631, 17.671], [0.678, 9.011, 23.688], [-0.959, 7.501, 21.271], [0.7, 4.984, 20.44], [-1.019, 10.046, 22.225], [0.674, 12.431, 19.712], [-0.721, 11.422, 17.788], [0.677, 11.056, 23.722], [-2.061, 14.051, 17.752], [0.689, 14.026, 23.725], [-0.987, 12.539, 21.349], [0.676, 10.016, 20.389], [-7.467, 4.9, 15.995], [-3.805, 2.57, 16.041], [-4.774, 5.049, 15.828], [-5.747, 7.38, 16.102], [-0.098, -0.024, 16.148], [-1.018, 2.505, 15.857], [-2.037, 5.148, 15.92], [-3.086, 7.511, 15.828], [1.71, 2.443, 15.888], [0.595, 5.054, 15.844], [-4.932, 8.76, 13.664], [-1.19, 6.258, 13.664], [-5.612, 3.754, 13.664], [-6.632, 6.258, 13.664], [-7.652, 8.76, 13.664], [-1.871, 1.252, 13.664], [-2.891, 3.754, 13.664], [-3.911, 6.258, 13.664], [-9.353, 6.258, 13.664], [-0.17, 3.754, 13.664], [-5.782, 7.509, 11.422], [-2.041, 5.006, 11.422], [-3.061, 7.509, 11.422], [-7.482, 5.006, 11.422], [-8.503, 7.509, 11.422], [0.68, 5.006, 11.422], [-3.741, 2.503, 11.422], [-4.762, 5.006, 11.422], [-10.203, 5.006, 11.422], [-1.02, 2.503, 11.422], [-6.632, 6.258, 9.156], [-2.891, 3.754, 9.156], [-3.911, 6.258, 9.156], [-4.932, 8.76, 9.156], [-9.353, 6.258, 9.156], [-0.17, 3.754, 9.156], [-1.19, 6.258, 9.156], [-5.612, 3.754, 9.156], [-7.652, 8.76, 9.156], [-1.871, 1.252, 9.156], [-7.482, 5.006, 7.0], [-3.741, 2.503, 7.0], [-4.762, 5.006, 7.0], [-5.782, 7.509, 7.0], [-10.203, 5.006, 7.0], [-1.02, 2.503, 7.0], [-2.041, 5.006, 7.0], [-3.061, 7.509, 7.0], [-8.503, 7.509, 7.0], [0.68, 5.006, 7.0]]}, "structure_after_dft": {"cell_A": [[3.401, 5.006, 0.0], [-10.203, 5.006, 0.0], [0.0, 0.0, 30.736]], "symbols": ["Ti", "Ti", "S", "S", "S", "S", "S", "S", "Ti", "Ti", "S", "S", "S", "S", "S", "S", "Ti", "Ti", "S", "S", "S", "S", "S", "S", "Ti", "Ti", "S", "S", "S", "S", "S", "S", "Mo", "Mo", "Mo", "Mo", "Mo", "Mo", "Mo", "Mo", "Mo", "Mo", "Mo", "Mo", "Mo", "Mo", "Mo", "Mo", "Mo", "Mo", "Mo", "Mo", "Mo", "Mo", "Mo", "Mo", "Mo", "Mo", "Mo", "Mo", "Mo", "Mo", "Mo", "Mo", "Mo", "Mo", "Mo", "Mo", "Mo", "Mo", "Mo", "Mo", "Mo", "Mo", "Mo", "Mo", "Mo", "Mo", "Mo", "Mo", "Mo", "Mo"], "positions_A": [[-6.758, 10.055, 22.231], [-5.076, 12.599, 19.512], [-6.781, 11.728, 17.921], [-5.066, 11.02, 23.728], [-9.148, 13.416, 17.716], [-5.056, 14.076, 23.752], [-6.662, 12.598, 21.406], [-5.105, 10.033, 20.421], [-3.389, 10.009, 22.16], [-1.91, 12.454, 19.54], [-3.608, 11.545, 17.903], [-1.706, 11.034, 23.66], [-4.998, 14.182, 17.6], [-1.648, 13.989, 23.683], [-3.427, 12.511, 21.326], [-1.686, 9.978, 20.355], [0.027, 5.077, 22.24], [1.962, 7.386, 19.74], [-0.592, 5.955, 17.805], [1.72, 6.099, 23.726], [-2.201, 8.709, 17.58], [1.722, 9.06, 23.715], [0.071, 7.544, 21.279], [1.73, 5.04, 20.439], [0.01, 10.038, 22.167], [1.78, 12.419, 19.651], [-0.447, 11.27, 17.62], [1.675, 11.095, 23.68], [-2.0, 14.04, 17.71], [1.732, 14.004, 23.655], [-0.034, 12.49, 21.176], [1.733, 10.004, 20.421], [-7.356, 4.93, 16.1], [-3.799, 2.553, 16.035], [-4.732, 5.001, 15.728], [-5.677, 7.43, 16.019], [0.002, 0.005, 16.074], [-1.022, 2.521, 15.843], [-2.083, 5.093, 16.116], [-3.048, 7.496, 15.727], [1.731, 2.456, 16.0], [0.616, 5.048, 15.808], [-4.932, 8.76, 13.662], [-1.19, 6.258, 13.662], [-5.612, 3.754, 13.662], [-6.632, 6.258, 13.662], [-7.652, 8.76, 13.662], [-1.871, 1.252, 13.662], [-2.891, 3.754, 13.662], [-3.911, 6.258, 13.662], [-9.353, 6.258, 13.662], [-0.17, 3.754, 13.662], [-5.782, 7.509, 11.428], [-2.041, 5.006, 11.428], [-3.061, 7.509, 11.428], [-7.482, 5.006, 11.428], [-8.503, 7.509, 11.428], [0.68, 5.006, 11.428], [-3.741, 2.503, 11.428], [-4.762, 5.006, 11.428], [-10.203, 5.006, 11.428], [-1.02, 2.503, 11.428], [-6.632, 6.258, 9.184], [-2.891, 3.754, 9.184], [-3.911, 6.258, 9.184], [-4.932, 8.76, 9.184], [-9.353, 6.258, 9.184], [-0.17, 3.754, 9.184], [-1.19, 6.258, 9.184], [-5.612, 3.754, 9.184], [-7.652, 8.76, 9.184], [-1.871, 1.252, 9.184], [-7.482, 5.006, 7.031], [-3.741, 2.503, 7.031], [-4.762, 5.006, 7.031], [-5.782, 7.509, 7.031], [-10.203, 5.006, 7.031], [-1.02, 2.503, 7.031], [-2.041, 5.006, 7.031], [-3.061, 7.509, 7.031], [-8.503, 7.509, 7.031], [0.68, 5.006, 7.031]]}}], "notes_on_the_results": {"notes": ["in the slab's own method the sheet's conduction edge lies at −0.44 eV from the Fermi level, so with 0.1 eV of smearing electrons enter that band and hold the Fermi level there; the electron barrier uses HSE06's edge with its spin–orbit shift, which lies at +0.37 eV from that one", "a bond in the sheet has changed by over 10%, so the barriers only say where the free sheet's edges would lie"]}, "run_times": ["starting structure from the learned potential PET-MAD, 2 runs (72 to 82 atoms): 112 to 122 s each on 16 vCPUs (AMD EPYC, Intel Xeon).", "r²SCAN+rVV10 relaxation in our DFT code, 2 runs (72 to 82 atoms): 1,065 to 3,248 s each on 16 vCPUs (AMD EPYC, Intel Xeon).", "r²SCAN+rVV10 single point in our DFT code, 2 runs (72 to 82 atoms): 125 to 194 s each on 60 vCPUs (AMD EPYC, Intel Xeon).", "r²SCAN+rVV10 single points on the whole and its two parts in our DFT code, 2 runs (72 to 82 atoms): 166 to 205 s each on 16 vCPUs (AMD EPYC)."]}